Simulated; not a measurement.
{"material": "amorphous Al₀.₇Tm₀.₃O₁.₅ on monolayer WSe₂", "family": "amorphous insulators on monolayer channels", "design": {"channel": "WSe2", "host": "Al", "guest": "Tm", "share": 0.3, "nitrogen": 0}, "what": "one cell of amorphous Al₀.₇Tm₀.₃O₁.₅", "formula": "Al32Tm14O69", "method": "Quenched from the melt with the learned potential PET-MAD, which also gave the vibrations, and relaxed with its cell in r²SCAN (our DFT code). The gap with vibrations is from one snapshot, so its difference from the gap at rest is noisy. A gap is at Γ. It passes over one filled level for every 20 anions, and up to as many empty ones that are spread over fewer than ten atoms. Our DFT code is version 0.2.0, and VASP is version 6.6.1, in our patched build r10. PET-MAD gives forces in two ways, as the gradient of its energy and by a quicker direct prediction, which needn't agree with it. This cell was quenched with the gradient, and the glasses in the method's own check against measurements with the direct forces. The optical permittivity is from r²SCAN in VASP.", "check_against_measurements": {"summary": "This method failed its check, against 20 barriers for holes by photoemission on MoS₂ and WS₂ of one or more layers. A change of insulator was 1.31 eV off (root mean square), where 0.5 was allowed and predicting no change gives 1.28. The values were 1.0 eV off, and the worst, one each of TiO₂ and ZnO, 2.5 eV. Three changes of channel on silica were 0.95 eV off, against 0.57. Six conduction edges by internal photoemission were from 0.4 eV too low to 1.4 eV too high. These figures are from before hydrogen was tethered to the anions in the melt. The channel's gap, which the barrier for electrons subtracts, is unchecked, as are the density, the permittivity and the bonds.", "properties": {}}, "known_limit": "Where our DFT code holds a lanthanide's 4f shell in the core, it uses pslibrary's PAW files with an added f projector. That projector was set by agreement with VASP, so a repeat in VASP isn't wholly independent.", "caveats": ["The learned potential treated Tm as Lu. DFT has Tm with its 4f shell in the core, so the edges leave out any 4f levels.", "By our own rule, a cell is partly crystallised if its cations' strongest Bragg peak is over half a perfect crystal's. Glassy ones have 0.15 to 0.4 of it, and some lie between.", "The hybrid's gaps of these glasses can miss those of real films by about 2 eV either way. Silica's is 9.9 eV against a measured 8.9 (Afanas'ev and Stesmans, 2000)."], "quench_ps": 13.8, "partly_crystallised": false, "density_g_cm3": 5.085, "optical_permittivity_zz": 2.995, "gap_ev": {"r2scan": 4.566, "hse06": 5.628, "dielectric_dependent_pbe0": 7.19, "dielectric_dependent_pbe0_with_vibrations": 6.875}, "cations": {"Al": {"anions_around": 4.375, "median_bond_angstrom": 1.781}, "Tm": {"anions_around": 6.929, "median_bond_angstrom": 2.284}}, "largest_force_left_ev_angstrom": 0.024, "structure_from_learned_potential": {"lattice_angstrom": [[11.248, 0.0, 0.0], [0.0, 11.248, 0.0], [0.0, 0.0, 11.248]], "sites_fractional": [["O", 0.1817, 0.3682, 0.0885], ["Tm", 0.1521, 0.074, 0.8361], ["Tm", 0.903, 0.2904, 0.8924], ["O", 0.7838, 0.3166, 0.2945], ["O", 0.7747, 0.4074, 0.7919], ["O", 0.1301, 0.7889, 0.0555], ["O", 0.5315, 0.5355, 0.0241], ["Al", 0.9724, 0.6078, 0.3195], ["O", 0.8841, 0.0993, 0.3058], ["O", 0.312, 0.1585, 0.1702], ["O", 0.1044, 0.6471, 0.859], ["O", 0.7559, 0.8618, 0.4132], ["O", 0.5559, 0.1647, 0.8877], ["O", 0.5502, 0.8992, 0.8163], ["O", 0.0351, 0.4193, 0.8645], ["Al", 0.6168, 0.159, 0.0351], ["Tm", 0.3769, 0.8595, 0.8615], ["O", 0.7949, 0.8627, 0.7031], ["O", 0.0401, 0.561, 0.1294], ["Tm", 0.8923, 0.0121, 0.0228], ["Al", 0.0673, 0.3867, 0.1916], ["Al", 0.1691, 0.641, 0.0956], ["Al", 0.826, 0.2157, 0.4068], ["Tm", 0.0563, 0.3531, 0.4775], ["Al", 0.4917, 0.3592, 0.6532], ["O", 0.7654, 0.9511, 0.1699], ["Al", 0.3769, 0.0401, 0.0973], ["Al", 0.9771, 0.5617, 0.8372], ["Al", 0.8848, 0.5235, 0.0961], ["O", 0.0727, 0.278, 0.6666], ["O", 0.8711, 0.5769, 0.9496], ["O", 0.8378, 0.2008, 0.7162], ["O", 0.9592, 0.1843, 0.4884], ["O", 0.704, 0.1106, 0.4257], ["O", 0.4238, 0.6756, 0.8381], ["Al", 0.0379, 0.1053, 0.2873], ["O", 0.5345, 0.0362, 0.0913], ["O", 0.7785, 0.1856, 0.0328], ["O", 0.8407, 0.5775, 0.2425], ["Tm", 0.2912, 0.1877, 0.3649], ["O", 0.4433, 0.4236, 0.5185], ["Al", 0.4218, 0.6355, 0.9877], ["O", 0.6009, 0.7578, 0.2236], ["O", 0.3246, 0.931, 0.1967], ["Al", 0.5036, 0.6207, 0.7173], ["O", 0.0587, 0.4745, 0.3293], ["O", 0.9134, 0.6108, 0.4706], ["O", 0.5652, 0.4805, 0.284], ["Al", 0.7778, 0.3049, 0.1399], ["Al", 0.3923, 0.7938, 0.5297], ["Al", 0.9686, 0.1661, 0.6415], ["Al", 0.0971, 0.794, 0.9038], ["O", 0.2483, 0.6842, 0.2265], ["O", 0.5385, 0.4732, 0.7475], ["O", 0.3318, 0.5677, 0.4006], ["Al", 0.9452, 0.8915, 0.7256], ["O", 0.4356, 0.7839, 0.0422], ["Al", 0.3939, 0.2073, 0.8765], ["Al", 0.5933, 0.1446, 0.5275], ["O", 0.1463, 0.0282, 0.3812], ["O", 0.2843, 0.4337, 0.6962], ["Tm", 0.1458, 0.8757, 0.2288], ["Tm", 0.2192, 0.4299, 0.8977], ["O", 0.6639, 0.6407, 0.4605], ["O", 0.9984, 0.1323, 0.9196], ["Al", 0.203, 0.6587, 0.3828], ["Al", 0.3184, 0.3067, 0.1253], ["O", 0.0633, 0.7312, 0.3377], ["O", 0.4961, 0.8178, 0.4198], ["O", 0.3646, 0.9132, 0.628], ["O", 0.2335, 0.3032, 0.5035], ["O", 0.6228, 0.2849, 0.5988], ["Tm", 0.7851, 0.713, 0.5825], ["O", 0.8241, 0.3628, 0.5139], ["Al", 0.7738, 0.9893, 0.3226], ["O", 0.0199, 0.0234, 0.68], ["Tm", 0.6885, 0.5468, 0.8945], ["O", 0.5674, 0.0596, 0.6571], ["O", 0.2433, 0.0995, 0.6451], ["Tm", 0.7409, 0.4875, 0.3798], ["O", 0.1952, 0.8847, 0.8209], ["O", 0.6487, 0.6845, 0.7231], ["O", 0.4421, 0.1284, 0.4789], ["Tm", 0.1645, 0.9393, 0.5568], ["O", 0.9227, 0.6073, 0.697], ["Al", 0.402, 0.0729, 0.6251], ["O", 0.2827, 0.5751, 0.0129], ["O", 0.7293, 0.983, 0.9035], ["Al", 0.6891, 0.8197, 0.8149], ["O", 0.3401, 0.0539, 0.9371], ["Al", 0.4316, 0.4536, 0.3634], ["O", 0.0924, 0.2533, 0.2915], ["O", 0.3613, 0.3504, 0.2721], ["O", 0.1558, 0.5814, 0.5326], ["O", 0.2583, 0.7983, 0.4458], ["O", 0.6018, 0.2825, 0.1297], ["Al", 0.236, 0.2741, 0.6679], ["Al", 0.6166, 0.0428, 0.807], ["Al", 0.7643, 0.3285, 0.6581], ["Al", 0.6375, 0.7682, 0.3735], ["O", 0.0243, 0.8047, 0.6128], ["Al", 0.5836, 0.4387, 0.1324], ["O", 0.9299, 0.3609, 0.1077], ["O", 0.413, 0.2296, 0.7076], ["Tm", 0.6312, 0.8622, 0.0698], ["O", 0.3896, 0.3194, 0.9871], ["O", 0.6948, 0.737, 0.9458], ["O", 0.7337, 0.4514, 0.0786], ["Tm", 0.4128, 0.7768, 0.2443], ["Al", 0.024, 0.6481, 0.5839], ["O", 0.238, 0.2432, 0.834], ["O", 0.9673, 0.8789, 0.8809], ["Al", 0.3109, 0.5219, 0.5632], ["O", 0.4007, 0.6554, 0.6054], ["O", 0.0409, 0.0133, 0.1579]]}, "structure_after_r2scan": {"lattice_angstrom": [[11.559, -0.07, -0.01], [-0.07, 11.213, 0.071], [-0.01, 0.071, 10.916]], "sites_fractional": [["O", 0.1778, 0.3688, 0.0889], ["Tm", 0.1486, 0.0785, 0.841], ["Tm", 0.9074, 0.2939, 0.8911], ["O", 0.7896, 0.3178, 0.2923], ["O", 0.7737, 0.4031, 0.7908], ["O", 0.1567, 0.8095, 0.0461], ["O", 0.5327, 0.5364, 0.0241], ["Al", 0.9784, 0.6087, 0.2995], ["O", 0.8776, 0.0949, 0.3045], ["O", 0.3065, 0.1584, 0.1669], ["O", 0.1054, 0.6493, 0.8809], ["O", 0.7511, 0.8574, 0.4173], ["O", 0.5542, 0.1656, 0.8916], ["O", 0.5497, 0.8979, 0.8292], ["O", 0.0376, 0.4236, 0.8589], ["Al", 0.6182, 0.1581, 0.0412], ["Tm", 0.373, 0.8601, 0.8569], ["O", 0.7984, 0.8626, 0.7027], ["O", 0.03, 0.5972, 0.1291], ["Tm", 0.8877, 0.0117, 0.0279], ["Al", 0.0625, 0.3684, 0.19], ["Al", 0.1681, 0.6519, 0.0809], ["Al", 0.8255, 0.2138, 0.4062], ["Tm", 0.056, 0.3529, 0.4771], ["Al", 0.4992, 0.3576, 0.6541], ["O", 0.7557, 0.95, 0.1691], ["Al", 0.3789, 0.04, 0.1026], ["Al", 0.9827, 0.5664, 0.8349], ["Al", 0.8853, 0.5318, 0.0902], ["O", 0.0752, 0.2673, 0.6715], ["O", 0.8703, 0.5775, 0.9384], ["O", 0.8401, 0.1957, 0.7152], ["O", 0.9604, 0.1811, 0.4831], ["O", 0.7025, 0.109, 0.4257], ["O", 0.426, 0.677, 0.8357], ["Al", 0.0294, 0.0967, 0.3025], ["O", 0.5323, 0.0373, 0.0986], ["O", 0.7776, 0.1857, 0.0329], ["O", 0.8396, 0.5829, 0.2359], ["Tm", 0.2866, 0.1814, 0.3668], ["O", 0.4394, 0.4221, 0.5222], ["Al", 0.423, 0.6334, 0.989], ["O", 0.5938, 0.7524, 0.225], ["O", 0.3289, 0.933, 0.209], ["Al", 0.5064, 0.6222, 0.7142], ["O", 0.0504, 0.4673, 0.3175], ["O", 0.9108, 0.6047, 0.4593], ["O", 0.5679, 0.476, 0.2889], ["Al", 0.7768, 0.309, 0.1354], ["Al", 0.3938, 0.7953, 0.534], ["Al", 0.9682, 0.1618, 0.6412], ["Al", 0.1006, 0.8028, 0.8992], ["O", 0.2408, 0.6888, 0.2236], ["O", 0.5416, 0.4746, 0.7481], ["O", 0.3336, 0.5671, 0.3948], ["Al", 0.9444, 0.8917, 0.7237], ["O", 0.434, 0.7822, 0.0453], ["Al", 0.3942, 0.2084, 0.8798], ["Al", 0.5904, 0.1434, 0.5234], ["O", 0.1442, 0.0245, 0.3907], ["O", 0.2758, 0.4342, 0.6982], ["Tm", 0.1514, 0.8774, 0.2375], ["Tm", 0.218, 0.433, 0.8941], ["O", 0.6654, 0.6357, 0.464], ["O", 0.9981, 0.1347, 0.9268], ["Al", 0.206, 0.6574, 0.383], ["Al", 0.3136, 0.3095, 0.1253], ["O", 0.067, 0.7276, 0.3521], ["O", 0.4989, 0.8177, 0.4259], ["O", 0.3697, 0.9129, 0.6371], ["O", 0.23, 0.3056, 0.5008], ["O", 0.6237, 0.2836, 0.5961], ["Tm", 0.7908, 0.7151, 0.5776], ["O", 0.8277, 0.3561, 0.5144], ["Al", 0.7671, 0.9875, 0.3245], ["O", 0.0222, 0.0226, 0.6814], ["Tm", 0.6888, 0.5467, 0.8914], ["O", 0.5638, 0.0596, 0.6586], ["O", 0.2487, 0.1007, 0.644], ["Tm", 0.7507, 0.4897, 0.3801], ["O", 0.1918, 0.887, 0.7991], ["O", 0.6472, 0.6899, 0.7187], ["O", 0.442, 0.1298, 0.4761], ["Tm", 0.1702, 0.9327, 0.5728], ["O", 0.9347, 0.6107, 0.6901], ["Al", 0.4032, 0.0756, 0.6276], ["O", 0.2854, 0.5749, 0.0154], ["O", 0.7293, 0.9831, 0.9012], ["Al", 0.6896, 0.8228, 0.8139], ["O", 0.3422, 0.0509, 0.9368], ["Al", 0.4336, 0.4524, 0.363], ["O", 0.0882, 0.2438, 0.2917], ["O", 0.3606, 0.3484, 0.2736], ["O", 0.1563, 0.5789, 0.5291], ["O", 0.2634, 0.7982, 0.4476], ["O", 0.6069, 0.2832, 0.1326], ["Al", 0.2356, 0.2732, 0.6677], ["Al", 0.6131, 0.0432, 0.8118], ["Al", 0.764, 0.3209, 0.658], ["Al", 0.6331, 0.7635, 0.377], ["O", 0.0195, 0.8072, 0.6057], ["Al", 0.5863, 0.4386, 0.1334], ["O", 0.9298, 0.3684, 0.1001], ["O", 0.4139, 0.2323, 0.7095], ["Tm", 0.6229, 0.8593, 0.0668], ["O", 0.3888, 0.3244, 0.9877], ["O", 0.6974, 0.736, 0.9468], ["O", 0.7336, 0.454, 0.075], ["Tm", 0.4093, 0.7719, 0.2491], ["Al", 0.0238, 0.6519, 0.5634], ["O", 0.2399, 0.2427, 0.8382], ["O", 0.9706, 0.8798, 0.8832], ["Al", 0.3103, 0.5188, 0.5622], ["O", 0.3995, 0.6527, 0.6041], ["O", 0.0326, 0.0035, 0.1692]]}, "run_times": ["r²SCAN and HSE06 on the channel in our DFT code, 2 runs (3 to 12 atoms): 24 to 45 s each on 16 vCPUs (AMD EPYC, Intel Xeon).", "melt and quench of the film with PET-MAD, 16 runs (147 atoms): 2,008 to 3,224 s each on 4 vCPUs (AMD EPYC).", "relaxation of the sheet on the film with PET-MAD and D3, 16 runs (183 atoms): 405 to 736 s each on 4 vCPUs (AMD EPYC, Intel Xeon).", "r²SCAN+rVV10 relaxation of the stack in our DFT code, 16 runs (183 atoms): 72 to 157 s each on 16 vCPUs (AMD EPYC).", "melt, quench and vibrations of the glass with PET-MAD, on its energy's gradient, 6 runs (115 atoms): 3,585 to 3,791 s each on 4 vCPUs (AMD EPYC, Intel Xeon).", "r²SCAN relaxation of the glass in our DFT code, 6 runs (115 atoms): 138 to 377 s each on 16 vCPUs (AMD EPYC, Intel Xeon).", "levels of the glass in our DFT code, once with HSE06 and twice with dielectric-dependent PBE0, 6 runs (115 atoms): 212 to 679 s each on 16 vCPUs (AMD EPYC, Intel Xeon)."]}